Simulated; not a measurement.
{"formula": "ThPu2C2", "space_group": "R-3m", "property": "optical response and colour of a metal", "method": {"name": "r²SCAN", "program": "dft", "known_error": "In our tests on 21 metals, its reflectance near 633 nm missed the measured one by 4 percentage points in the median, but by 19 to 28 in copper, TiN and AuAl₂, and in an earlier test by 38 in VN."}, "notes": ["The spectrum is that of independent particles, without local fields or spin–orbit coupling. The free electrons' damping isn't calculated, but taken as 0.1 eV. The transitions between bands are smeared by 0.1 eV, and their lifetimes, which would smooth peaks and dips, are left out.", "A reflectance is a flat surface's at normal incidence, and the colour is that of its mirror reflection in daylight. They and ε are means over polarisations. The film is free-standing and has that mean ε, and the sunlight is AM1.5G. The sphere is far smaller than the wavelength, and a value for a range is a mean over photon energy. The dip is the lowest clear local minimum from 390 to 750 nm, and its place is only rough.", "The lowest plasmon is taken as the first energy at which ε₁ rises through zero with an ε₂ under 2, or under 5 if that zero is sharp. The strongest peak of energy loss can lie far higher. Over 8 eV ε₁ often grazes zero, so the plasmon can be many eV wide, and another zero could have counted. Its energy hasn't been tested against measurement.", "The remaining notes are on the crystal's structure and ground state.", "A partly filled 5f shell has several states in r²SCAN, and a calculation can end in one that is up to 0.1 eV per atom above the lowest, with another gap and another ranking of the magnetic orders. In our tests, r²SCAN's volumes for metals with moments on plutonium ran from 6% too small to 10% too large.", "The ground state's moments on plutonium are the spins alone, without the orbital moments that spin–orbit coupling brings. The real moments on plutonium, and their order, may be quite different, and in many such metals they vanish.", "DFT can miss strong correlation in the 5f bands of plutonium, so the real states at the Fermi level may be quite different."], "caution": "The crystal's structure or ground state is in some doubt; see the notes after the results.", "structure": {"cell": {"a": 3.608, "c": 28.944}, "sites": [["Th", "3a", 0, 0, 0], ["Pu", "6c", 0, 0, 0.2318], ["C", "6c", 0, 0, 0.3921]], "relaxed_in": "r²SCAN", "starting_structure": "a calculated one from the Open Quantum Materials Database"}, "values": {"unscreened_plasma_energy_of_free_electrons_eV": 1.28, "least_unscreened_plasma_energy_over_polarisations_eV": 0.27, "polarisation_of_plasmon_and_onset": "across c", "lowest_plasmon_eV": 14.29, "interband_onset_eV": null, "reflectance_percent": {"450 nm": 37, "550 nm": 43, "633 nm": 53, "650 nm": 53}, "permittivity_at_633_nm": {"ε1": 0.1, "ε2": 18}, "dip_in_reflectance": {"wavelength_nm": 450, "reflectance_percent": 37}, "interband_ε2": {"0.5 eV": 50, "0.75 eV": 31, "1 eV": 23, "1.25 eV": 24, "1.5 eV": 22, "2 eV": 17, "3 eV": 11, "5 eV": 6.1}, "colour_CIELAB": {"L*": 73, "a*": 4, "b*": 7, "C*": 8}, "sunlight_absorbed_by_an_opaque_piece_percent": 50, "daylight_through_a_10_nm_film_percent": 33, "width_of_hyperbolic_range_eV": 0.0, "absorption_of_a_small_sphere_in_water_um2_per_um3": {"400 to 700 nm": 18, "700 to 1350 nm": 5.3}, "mean_interband_ε2_from_800_to_2500_nm": 28}, "ground_state": {"method": "r²SCAN", "program": "dft", "energy_above_hull_meV_per_atom": 10, "magnetic_order": "antiferromagnetic"}, "notes_on_the_results": {"notes": ["The free electrons' plasma energy is 1.28 eV (1.6 across c and 0.3 along c). The plasmon is given for light polarised across c, where the crystal conducts best. That polarisation's ε₁ first rises through zero at 0.55 eV, but with an ε₂ of 56 that is too damped to count as a plasmon. The lowest zero that is sharp, or has little loss, is the plasmon at 14.29 eV. By axis, the lowest plasmons are: none under 8 eV (a zero at 0.55 eV is too damped) across c and 6.98 eV (a zero at 2.14 eV is too damped) along c.", "For light polarised across c, the ε₂ of the transitions between bands is already over 1 at 0.3 eV, the lowest energy that is looked at, so no onset is given. A clear window, in which it stays under 1 just above the plasmon, is looked for only where the plasmon lies under 5 eV.", "At 633 nm, by axis, ε is −2.4 + 15i across c and 5.1 + 24i along c.", "The absorption of a small sphere of it in water has no strong, clear peak between 0.5 and 5 eV, but rises to 61 μm² per μm³ by 5 eV. The sphere's plasmon needs ε₁ near −3.5 and a small ε₂.", "From 4.52 eV to 5.61 eV, ε₁ is negative for one polarisation and positive for another, and that is the widest of several such stretches. But to count as hyperbolic it has to be larger in size than ε₂ in both, and no such range is 0.05 eV wide. Within that stretch it comes nearest at 4.88 eV, where ε is −0.98 + 7.2i across c and 1.4 + 4.7i along c.", "These are the figures of the magnetic order that is given, and can change much with that order. The plasma energy and colour can be far off if the moments are false. Correlation, which makes the electrons of a narrow f band heavier, is left out, so the real plasma energies are probably lower. Local fields would change ε most for light polarised perpendicular to its layers. r²SCAN misplaces the f levels of Pu, so the transitions from or to them are unreliable.", "The remaining notes are on the crystal's structure and ground state.", "The crystal's relaxation moved far from the starting structure.", "Only some starts reach its moments, and DFT often gives such a metal moments that the real one lacks, so this one's may not be real.", "Spin–orbit coupling takes the ground state's density of states at the Fermi level from 1.34 to 1.67 per eV per atom. So large a change may come from a sharp peak, and is then unreliable."]}, "run_times": {"this_property": ["r²SCAN single point with independent-particle optics (10 atoms, 484 k-points, 134 empty bands, k·p interpolation between the k-points, spin-polarised): 6.8 min on 16 vCPUs (AMD EPYC)."]}}